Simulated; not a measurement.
{"material": "amorphous SiO₂/largely crystalline HfO₂ with an oxide layer of 75% Nb and 25% Ge", "family": "dipole layers between amorphous silica and largely crystalline hafnia", "design": {"dopant": "Ge", "codopant": "Nb", "share": 75}, "added_cations_1e14_per_cm2": {"Ge": 1.81, "Nb": 5.44}, "method": "Learned potentials made this structure. NEP89 quenched the two films, and PET-MAD relaxed them, and then, with every mass set to 25 u, melted the middle of the stack at 5000 K, held it at 3200 K for 4.5 ps, cooled it to 1400 K in 9 ps and then to 100 K, and relaxed it. r²SCAN at 500 eV (PAW, Γ point, dipole correction) then relaxed it for up to 12 steps, towards 0.12 eV/Å. Atoms tagged 0 stayed where the potentials put them, and those tagged 2 moved as one body. The undoped stacks' and crystalline oxides' values were calculated beforehand in the DFT code, with the same PAW files. A threshold shift is the vacuum step of a blank, which is the same stack with a layer of HfO₂, less this stack's.", "check_against_measurements": "This method missed its check: for six elements, differences between mean shifts were 0.32 V off, where 0.25 was allowed and predicting no change gives 0.44. That supports a large change's direction, and not its size. The other quantities are unchecked. No measured shift was compared for Ge. No measured shift was compared for Nb.", "limits": "There is no silicon channel, gate metal or fixed charge, and the layer was put at the interface by hand. The potentials have no explicit long-range electrostatics. PET-MAD's energies favour large dipoles more than r²SCAN's do, so it probably exaggerates differences between layers. The slab's free faces can set its gap. The melt's height is fixed by an assumed volume for each oxide, which the added thickness mostly repeats.", "note": "This is one small glass. Its step scatters from glass to glass by 0.6 to 1.2 V, depending on the layer, so only the mean of many is a prediction. A state's shares are as the DFT code divides it among the atoms, and another division would give other shares.", "zero_of_the_shifts": "The blank only adds HfO₂ to HfO₂, which should shift nothing, yet its vacuum step lies 0.26 ± 0.05 V from that of the stack with no layer, for an unknown cause. So the zero of these shifts is unsure by about that much, and those from the blank were mostly more negative than the measured ones. This layer's mean shift is negative from the blank and positive from the stack with no layer, so the calculation doesn't show which way it moves a threshold.", "threshold_shift_of_all_cells_V": {"mean": -0.16, "standard_error": 0.061, "cells": 126, "mean_from_the_stack_with_no_layer": 0.1}, "r2SCAN": {"vacuum_step_hafnia_less_silica_eV": -1.143, "slab_gap_eV": 3.13, "highest_filled_state_shares": {"O": 0.95, "Si": 0.0, "Hf": 0.05, "Ge": 0.0, "Nb": 0.0}, "lowest_empty_state_shares": {"O": 0.33, "Si": 0.0, "Hf": 0.02, "Ge": 0.01, "Nb": 0.63}, "threshold_shift_V": -0.753, "largest_force_left_eV_per_angstrom": 0.143, "dopants": {"Ge": {"effective_coordination_number": 3.98, "oxygen_bond_angstrom": 1.742, "share_of_its_oxygens_on_Si": 0.25, "share_of_its_oxygens_on_Hf": 0.25}, "Nb": {"effective_coordination_number": 4.73, "oxygen_bond_angstrom": 1.921, "share_of_its_oxygens_on_Si": 0.21, "share_of_its_oxygens_on_Hf": 0.5}}, "Si_O_Si_bridges": 42, "oxygens_on_one_Si": 12, "O_O_bonds": 0}, "structure_from_the_learned_potentials": {"cell_angstrom": [10.5, 10.5, 30.0], "elements": "O O O O Si Si O Si Si Si Si O O Si O O O O Si O O O Si O O O Si Si O Si Si Si Si O O O O Si O O O Si O Si O O O O Si O O O O O O Si Si O Si O O O O O Si O O O O Si O O Hf O O O O O O O O O O O O O O Hf O Hf O Hf O O Hf O O O O O Hf Hf O Hf O O O O O Hf O Hf Hf Hf O Hf O Hf O Hf O O O O O O Hf Hf Hf O Hf O O O Hf Hf Hf O O O O Hf Hf O O O O O Ge O O O O O O Nb O Nb O O Nb O O O O Ge O O Nb Nb Nb", "tags": "111001101011111101001001001001000101011101111011100000110100111010100101112111121122211222112212121121212222222112221212121211122212112121121112111111111111111111111111111", "positions_angstrom": [[1.673, 2.224, 15.916], [5.752, 8.404, 13.379], [10.279, 1.546, 17.538], [1.158, 9.436, 7.483], [10.282, 9.322, 8.29], [6.828, 7.962, 12.241], [5.856, 3.604, 12.262], [3.871, 9.848, 6.798], [2.353, 3.645, 15.374], [7.702, 5.45, 6.749], [3.461, 0.414, 9.568], [3.867, 6.945, 10.874], [2.025, 8.61, 10.444], [9.317, 1.784, 13.492], [1.4, 10.415, 12.145], [8.223, 2.903, 13.026], [6.388, 6.367, 6.55], [0.221, 2.266, 12.896], [8.786, 3.986, 9.142], [4.925, 8.612, 6.628], [10.248, 4.556, 9.544], [4.45, 1.598, 9.119], [5.206, 7.167, 7.311], [8.967, 0.404, 12.667], [5.641, 7.363, 8.876], [8.546, 9.056, 5.71], [2.42, 7.37, 11.409], [4.771, 2.083, 7.606], [7.656, 3.997, 6.015], [1.213, 4.894, 10.149], [1.164, 9.407, 5.872], [3.706, 4.853, 8.206], [9.131, 0.048, 6.113], [4.836, 5.007, 9.439], [3.899, 6.18, 7.27], [7.959, 3.727, 10.499], [9.299, 10.493, 7.742], [7.247, 2.964, 11.718], [8.302, 7.778, 12.937], [1.606, 3.708, 11.176], [9.624, 7.906, 7.829], [1.173, 9.962, 10.595], [1.3, 6.234, 11.065], [7.431, 0.21, 12.125], [3.901, 0.089, 11.113], [0.422, 7.996, 5.464], [1.856, 0.699, 9.751], [6.386, 6.716, 11.28], [5.21, 6.46, 10.149], [3.931, 3.467, 7.374], [6.352, 2.299, 7.474], [4.395, 0.877, 6.563], [0.125, 0.099, 5.406], [2.744, 9.601, 5.613], [1.726, 4.032, 13.918], [1.582, 3.057, 12.634], [9.46, 7.758, 6.193], [7.697, 6.356, 17.512], [7.792, 2.586, 6.82], [8.871, 6.288, 5.973], [3.603, 10.283, 13.655], [7.006, 1.448, 11.184], [4.996, 8.848, 15.918], [8.246, 1.367, 5.83], [2.93, 0.47, 12.37], [8.867, 2.793, 8.031], [1.52, 4.627, 16.402], [2.251, 5.004, 8.905], [7.91, 5.144, 8.355], [9.128, 8.063, 14.278], [3.472, 9.816, 8.386], [10.274, 9.595, 9.895], [1.492, 5.603, 18.421], [5.736, 2.902, 20.573], [1.468, 9.378, 24.591], [7.091, 9.331, 11.368], [0.268, 2.365, 20.439], [2.718, 0.403, 18.374], [5.053, 8.417, 18.471], [6.711, 5.879, 24.594], [0.139, 6.948, 17.36], [2.704, 4.186, 18.903], [1.783, 7.627, 22.774], [9.526, 9.382, 24.542], [9.522, 5.886, 24.549], [8.35, 9.434, 20.986], [8.3, 2.363, 20.923], [5.563, 0.63, 24.163], [4.313, 4.137, 22.581], [8.155, 5.883, 23.072], [8.562, 6.989, 15.401], [4.266, 7.465, 20.272], [4.313, 0.63, 22.576], [7.038, 4.132, 22.778], [7.186, 6.07, 19.457], [7.038, 0.631, 22.778], [3.17, 5.892, 20.994], [4.269, 5.89, 24.539], [8.473, 5.836, 20.954], [3.005, 7.018, 18.481], [5.567, 4.131, 24.166], [3.756, 0.572, 20.08], [7.037, 7.631, 22.781], [4.019, 4.101, 20.345], [1.786, 0.63, 22.774], [9.565, 0.631, 22.588], [9.525, 2.381, 24.543], [6.712, 9.381, 24.594], [1.783, 4.133, 22.768], [2.901, 9.379, 23.058], [4.27, 9.382, 24.531], [9.781, 0.652, 20.522], [1.411, 0.369, 16.941], [0.32, 0.629, 24.169], [9.564, 4.133, 22.589], [5.562, 7.63, 24.167], [6.324, 7.734, 20.374], [0.321, 4.13, 24.17], [8.679, 7.818, 19.085], [0.318, 7.628, 24.172], [3.358, 9.268, 20.82], [1.467, 5.876, 24.592], [10.234, 9.597, 17.403], [1.468, 2.383, 24.585], [2.792, 7.237, 15.686], [8.308, 0.635, 19.057], [6.993, 9.374, 19.336], [2.903, 5.881, 23.061], [8.153, 9.381, 23.07], [4.27, 2.382, 24.53], [9.633, 3.979, 20.36], [6.712, 2.381, 24.59], [5.193, 2.808, 18.175], [9.354, 1.669, 15.124], [8.155, 2.381, 23.069], [10.007, 7.798, 20.61], [2.902, 2.382, 23.056], [3.135, 2.275, 20.901], [5.135, 1.024, 15.651], [9.565, 7.628, 22.588], [6.619, 0.376, 13.537], [10.364, 3.339, 16.636], [8.686, 0.428, 16.763], [4.312, 7.629, 22.578], [0.428, 9.504, 20.367], [1.743, 9.687, 15.402], [3.946, 3.59, 15.264], [7.272, 1.848, 17.211], [5.674, 2.398, 16.547], [8.922, 9.36, 15.24], [7.544, 9.315, 17.378], [2.862, 2.05, 12.67], [3.956, 5.508, 13.251], [6.628, 5.738, 14.132], [0.454, 6.072, 20.116], [5.176, 4.473, 13.83], [7.811, 4.03, 19.112], [9.154, 7.927, 17.121], [0.184, 7.699, 14.122], [5.3, 5.557, 19.625], [4.256, 7.438, 16.972], [6.332, 3.709, 15.56], [8.864, 4.37, 15.87], [10.345, 4.211, 18.4], [5.734, 0.444, 19.62], [1.826, 8.155, 14.537], [5.354, 6.051, 16.561], [2.506, 7.888, 12.942], [6.897, 2.298, 19.344], [7.32, 5.395, 15.859], [5.232, 9.96, 14.456]]}, "structure_after_r2SCAN": {"cell_angstrom": [10.5, 10.5, 30.0], "elements": "O O O O Si Si O Si Si Si Si O O Si O O O O Si O O O Si O O O Si Si O Si Si Si Si O O O O Si O O O Si O Si O O O O Si O O O O O O Si Si O Si O O O O O Si O O O O Si O O Hf O O O O O O O O O O O O O O Hf O Hf O Hf O O Hf O O O O O Hf Hf O Hf O O O O O Hf O Hf Hf Hf O Hf O Hf O Hf O O O O O O Hf Hf Hf O Hf O O O Hf Hf Hf O O O O Hf Hf O O O O O Ge O O O O O O Nb O Nb O O Nb O O O O Ge O O Nb Nb Nb", "tags": "111001101011111101001001001001000101011101111011100000110100111010100101112111121122211222112212121121212222222112221212121211122212112121121112111111111111111111111111111", "positions_angstrom": [[1.942, 1.53, 15.735], [6.009, 7.937, 13.258], [10.497, 0.677, 17.248], [1.158, 9.436, 7.483], [10.282, 9.322, 8.29], [7.061, 7.565, 12.078], [5.878, 3.123, 12.172], [3.871, 9.848, 6.798], [2.562, 3.004, 15.246], [7.702, 5.45, 6.749], [3.522, 0.371, 9.585], [3.955, 6.767, 10.824], [2.057, 8.404, 10.375], [9.427, 1.397, 13.304], [1.55, 10.093, 12.177], [8.291, 2.505, 12.904], [6.388, 6.367, 6.55], [0.283, 1.947, 12.635], [8.786, 3.986, 9.142], [4.925, 8.612, 6.628], [10.254, 4.504, 9.577], [4.45, 1.598, 9.119], [5.206, 7.167, 7.311], [9.063, 0.048, 12.458], [5.641, 7.363, 8.876], [8.546, 9.056, 5.71], [2.505, 7.177, 11.336], [4.771, 2.083, 7.606], [7.656, 3.997, 6.015], [1.24, 4.768, 10.155], [1.164, 9.407, 5.872], [3.706, 4.853, 8.206], [9.131, 0.048, 6.113], [4.904, 4.907, 9.344], [3.899, 6.18, 7.27], [7.953, 3.572, 10.463], [9.299, 10.493, 7.742], [7.311, 2.618, 11.595], [8.512, 7.212, 12.728], [1.69, 3.54, 11.11], [9.624, 7.906, 7.829], [1.251, 9.781, 10.605], [1.346, 6.063, 11.115], [7.532, -0.136, 11.924], [4.038, -0.142, 11.044], [0.422, 7.996, 5.464], [1.921, 0.595, 9.863], [6.523, 6.372, 11.123], [5.289, 6.326, 10.069], [3.931, 3.467, 7.374], [6.352, 2.299, 7.474], [4.395, 0.877, 6.563], [0.125, 0.099, 5.406], [2.744, 9.601, 5.613], [1.801, 3.539, 13.902], [1.659, 2.741, 12.497], [9.46, 7.758, 6.193], [7.812, 5.373, 17.291], [7.792, 2.586, 6.82], [8.871, 6.288, 5.973], [3.8, 9.998, 13.584], [7.168, 1.119, 10.964], [4.909, 8.231, 15.682], [8.246, 1.367, 5.83], [3.079, 0.176, 12.33], [8.867, 2.793, 8.031], [1.758, 3.877, 16.369], [2.251, 5.004, 8.905], [7.91, 5.144, 8.355], [9.238, 7.584, 14.108], [3.472, 9.816, 8.386], [10.33, 9.53, 9.898], [1.793, 4.596, 18.391], [5.954, 1.794, 20.489], [1.671, 8.316, 24.399], [7.296, 8.937, 11.215], [0.447, 1.311, 20.188], [2.983, -0.497, 18.272], [5.303, 7.476, 18.226], [6.914, 4.818, 24.402], [0.384, 5.996, 17.422], [2.92, 3.075, 18.725], [1.986, 6.565, 22.582], [9.729, 8.321, 24.349], [9.725, 4.825, 24.357], [8.535, 8.396, 20.79], [8.514, 1.302, 20.759], [5.766, -0.432, 23.97], [4.516, 3.075, 22.389], [8.358, 4.821, 22.88], [8.758, 6.483, 15.269], [4.485, 6.423, 20.037], [4.516, -0.432, 22.384], [7.242, 3.07, 22.586], [7.387, 5.037, 19.245], [7.24, -0.431, 22.586], [3.362, 4.837, 20.754], [4.472, 4.828, 24.347], [8.66, 4.852, 20.768], [3.275, 6.019, 18.272], [5.77, 3.069, 23.974], [4.029, -0.456, 19.98], [7.24, 6.57, 22.588], [4.267, 3.035, 20.141], [1.989, -0.432, 22.582], [9.768, -0.431, 22.396], [9.728, 1.319, 24.351], [6.915, 8.32, 24.402], [1.986, 3.072, 22.576], [3.104, 8.317, 22.866], [4.473, 8.32, 24.339], [9.981, -0.409, 20.339], [1.726, -0.294, 16.813], [0.523, -0.433, 23.977], [9.767, 3.072, 22.397], [5.766, 6.569, 23.974], [6.521, 6.716, 20.139], [0.524, 3.068, 23.978], [8.846, 6.8, 18.91], [0.521, 6.566, 23.98], [3.587, 8.217, 20.627], [1.67, 4.814, 24.4], [10.465, 8.677, 17.02], [1.671, 1.321, 24.393], [2.782, 6.543, 15.578], [8.537, -0.366, 18.866], [7.196, 8.366, 19.095], [3.106, 4.819, 22.869], [8.356, 8.32, 22.878], [4.473, 1.32, 24.338], [9.88, 2.979, 20.173], [6.914, 1.319, 24.398], [5.511, 2.015, 18.096], [9.548, 1.163, 14.918], [8.358, 1.319, 22.876], [10.18, 6.707, 20.441], [3.105, 1.321, 22.864], [3.345, 1.24, 20.732], [5.411, 0.366, 15.629], [9.768, 6.566, 22.396], [6.616, -0.002, 13.267], [10.576, 2.548, 16.397], [8.905, -0.425, 16.493], [4.515, 6.568, 22.386], [0.591, 8.412, 20.125], [2.015, 9.123, 15.259], [4.145, 2.989, 15.077], [7.587, 1.036, 17.078], [6.044, 1.722, 16.469], [8.846, 8.991, 14.772], [7.84, 8.395, 17.161], [2.962, 1.767, 12.521], [4.089, 5.089, 13.148], [6.926, 5.084, 13.859], [0.639, 4.953, 20.067], [5.278, 4.037, 13.75], [8.056, 3.028, 19.01], [9.475, 7.032, 17.063], [0.306, 7.254, 14.055], [5.517, 4.522, 19.446], [4.403, 6.686, 16.681], [6.636, 3.042, 15.476], [9.303, 3.804, 15.49], [10.544, 3.266, 18.224], [5.972, -0.548, 19.392], [1.967, 7.59, 14.449], [5.464, 5.392, 15.992], [2.692, 7.596, 12.879], [7.152, 1.276, 19.244], [7.688, 4.674, 15.528], [5.398, 9.446, 14.313]]}, "run_times": ["melt and quench of 2 cells with the learned potential PET-MAD, 64 runs (171 atoms): 3,231 to 6,951 s each on 4 vCPUs (AMD EPYC).", "r²SCAN relaxation, 127 runs (171 atoms): 97 to 907 s each on 16 vCPUs (AMD EPYC, Intel Xeon).", "HSE06 single point, 4 runs (171 atoms): 388 to 1,281 s each on 16 vCPUs (AMD EPYC, Intel Xeon)."]}